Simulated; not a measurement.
{"material": "amorphous Si₅₆Al₄₄ oxide", "family": "silicate, aluminate and oxynitride glasses", "design": {"Al": 44, "Mg": 0, "Sr": 0, "La": 0, "Y": 0, "Sc": 0, "Ta": 0, "Ti": 0, "nitrogen": 0}, "nominal_atomic_percent": {"Si": 20.14, "Al": 15.83, "O": 64.03}, "method": "A learned potential (a NEP fitted to r²SCAN) cooled 16 melts of about 402 atoms from 3760 K at 7 K/ps in LAMMPS. Anions were kept from pairing in the melts, and any percentage of N in the name is of the anions. The densities and neighbours are the potential's, at 300 K, over the 16 that stayed amorphous. The mean coordination counts the anions around a cation, which lie within 2.4 Å of Al and 2.1 Å of Si. The neighbours are counted in the same way. The rest are means over small cells, which the potential quenched faster. r²SCAN in the DFT code relaxed the atoms without spin, in a cell whose volume the potential had set, and HSE06 was run on the result. A gap lies between a cell's highest filled and lowest empty levels at Γ, so tail and defect states count. The formation energy is from the elements' crystals and O₂ and N₂ molecules, with no correction. The quench is many orders of magnitude faster than any real melt's, and the glass has no hydrogen or pores, so a deposited film may be denser or lighter. This composition may crystallise or unmix when it is really melted.", "check_against_measurements": {"summary": "This method's density was compared with 56 measurements on bulk silicate, aluminate and oxynitride glasses, of which 23 were new after the potential's last refit. It was 4% low on average and 11% low at worst, in the only glass with Ta, and a change between two glasses was off by 3.7% (root mean square). Only one glass had Ti, and every one with nitrogen also had Mg, Sr, Sc, Y or La. The number density is the same quantity over the known mean mass, so it has the same errors. No deposited film was compared, and nor was any gap, formation energy or coordination number.", "properties": {"density": {"bar": "met", "least_change_taken_as_resolved": "8%"}, "number density": {"bar": "met", "least_change_taken_as_resolved": "8%"}}}, "density_g_per_cm3": {"mean": 2.432, "standard_error": 0.012}, "atoms_per_nm3": {"mean": 72.596, "standard_error": 0.369}, "mean_coordination": {"mean": 4.11, "standard_error": 0.006}, "formation_energy_ev_per_atom": {"mean": -2.969, "standard_error": 0.005}, "r2scan_gap_ev": {"mean": 4.705, "standard_error": 0.057}, "hse06_gap_ev": {"mean": 5.827, "standard_error": 0.055}, "each_glass_density_g_per_cm3": [2.426, 2.46, 2.447, 2.305, 2.476, 2.405, 2.378, 2.515, 2.456, 2.366, 2.44, 2.457, 2.428, 2.434, 2.453, 2.462], "neighbours": {"Al": {"O": {"number": 4.247, "distance_angstrom": 1.809}}, "Si": {"O": {"number": 4.003, "distance_angstrom": 1.629}}}, "small_cells": {"asked": 6, "relaxed": 6, "with_hse06": 6, "whose_relaxation_ended_early": 0, "with_crystalline_order": 0}, "run_times": ["a learned potential's quench at 7 K/ps in LAMMPS, 4 melts to a run, 4 runs (403 atoms): 2,840 to 6,034 s each on 4 vCPUs (AMD EPYC).", "a learned potential's quench of 6 small cells in LAMMPS (78 atoms): 339 s on 4 vCPUs (AMD EPYC).", "r²SCAN relaxation, 6 runs (78 to 83 atoms): 28 to 76 s each on 16 vCPUs (Intel Xeon).", "r²SCAN single point, 6 runs (78 to 83 atoms): 7 to 27 s each on 16 vCPUs (Intel Xeon).", "HSE06 single point, 6 runs (78 to 83 atoms): 21 to 41 s each on 16 vCPUs (Intel Xeon)."]}